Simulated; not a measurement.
{"material": "amorphous Ba₃₁Ti₁₀Te₅₉ oxide", "family": "optical oxide films and glasses", "design": {"base": "Te", "second": "Ti", "second_percent": 10, "third": "Ba", "third_percent": 31, "fourth": null, "fourth_percent": 0}, "nominal_atomic_percent": {"Ba": 11.52, "O": 62.83, "Te": 21.93, "Ti": 3.72}, "method": "One cell of this glass, which learned potentials quenched from the melt and DFT then relaxed. One cell's values scatter about the glass's. Springs kept the hot anions from pairing. So fast a quench leaves more disorder than a real glass has, and the composition may really crystallise or unmix. VASP then calculated the cells in r²SCAN+rVV10 at one k-point, without spin. A cell counts as relaxed if no force is over 0.15 eV/Å. A learned potential proposes how the ions follow a strain or a field, and directions in which it slides are pinned. That can leave one cell's modulus a fifth too high. The moduli are Voigt's averages, an upper bound. Neighbours are counted within 1.32 times the cation's usual distance to its three nearest anions, and their means are over the cations. The mean bond length averages each kind of bond's median. The formation energy is from the elements' crystals and molecules, whose runs had their own cutoff and k-meshes, with no correction. The electrons' responses are plain r²SCAN's. The spectrum is of independent electrons on a finer mesh, with the empty bands raised by HSE06's shift. Tauc's line is fitted where α is 30,000 to 200,000 per cm, and no gap is given where it ends well below the cells' lowest transitions. The index is at 633 nm, from ε∞ in a finite field, with that spectrum's dispersion.", "check_against_measurements": {"summary": "Against measurements on dense films and bulk glasses of oxides and oxynitrides, this method's mean error, and its root-mean-square error in a change, were: density 1% low and 5% (45 cases); Young's modulus 18% low and 21% (29 cases); index 1% high and 3% (34 cases); dielectric constant κ 3% low and 37% (76 cases); Tauc gap 13% low and 23% (31 cases, and 1 with no value). Over amorphous materials of all sorts, they were 1% high and 2% for 50 bond lengths, and 1% high and 13% for 53 coordination numbers. No formation energy or thermal conductivity was compared.", "properties": {"density": {"bar": "met", "least_change_taken_as_resolved": "12%"}, "Young's modulus": {"bar": "missed, with an error in a change of 21% (23% among films), against a bar of 11% and 64% for predicting no change", "least_change_taken_as_resolved": "26%"}, "refractive index": {"bar": "missed, with an error in a change of 4.1% among films, against a bar of 3.5% and 19% for predicting no change", "least_change_taken_as_resolved": "7%"}, "dielectric constant κ": {"bar": "missed, with an error in a change of 37% (45% among films), against a bar of 15% and 90% for predicting no change", "least_change_taken_as_resolved": "57%"}, "Tauc gap": {"bar": "missed, with an error in a change of 23%, against a bar of 9% and 39% for predicting no change", "least_change_taken_as_resolved": "26%"}, "mean bond length": {"bar": "missed, with an error in a change of 2.7% among films, against a bar of 2% and 22% for predicting no change", "least_change_taken_as_resolved": "4%"}, "mean coordination number": {"bar": "missed, with an error in a change of 13% (15% among films), against a bar of 10% and 69% for predicting no change", "least_change_taken_as_resolved": "17%"}}}, "atoms_in_the_cell": {"Ba": 12, "O": 64, "Te": 22, "Ti": 4}, "density_g_per_cm3": 5.189, "youngs_modulus_gpa": 29.537, "mean_coordination": 5.289, "mean_bond_length_angstrom": 2.369, "formation_energy_ev_per_atom": -1.978, "static_dielectric_constant": 15.751, "refractive_index": 1.976, "tauc_gap_ev": 3.888, "bulk_modulus_gpa": 29.018, "shear_modulus_gpa": 11.101, "electronic_dielectric_constant": 3.723, "hse06_gap_between_levels_at_gamma_ev": 4.014, "failures": [], "structure_from_the_learned_potential": {"cubic_cell_side_angstrom": 12.092, "positions_angstrom": {"Ba": [[4.794, 5.88, 2.797], [9.174, 6.109, 3.093], [10.598, 2.058, 2.372], [3.41, 9.268, 0.213], [3.887, 8.426, 7.818], [3.949, 0.722, 9.698], [8.987, 10.562, 2.629], [5.931, 11.964, 6.135], [11.524, 9.671, 8.858], [7.082, 3.422, 0.076], [8.434, 8.978, 6.254], [9.87, 4.481, 6.98]], "O": [[1.052, 0.6, 9.08], [6.69, 0.153, 8.801], [7.699, 10.733, 0.175], [5.653, 10.598, 2.011], [4.581, 4.792, 0.348], [11.11, 9.648, 6.172], [7.268, 8.32, 2.354], [8.506, 6.407, 5.69], [6.88, 4.962, 4.019], [11.15, 2.177, 7.788], [0.81, 0.509, 1.6], [0.196, 4.261, 5.201], [0.78, 10.064, 11.744], [11.758, 7.453, 10.123], [2.468, 4.013, 6.751], [3.126, 1.44, 2.83], [6.558, 6.713, 7.52], [4.905, 10.342, 10.04], [10.156, 9.813, 11.618], [4.194, 8.473, 2.869], [3.492, 0.287, 7.115], [7.071, 10.294, 4.435], [1.371, 7.367, 7.81], [1.851, 2.044, 11.386], [9.303, 3.717, 4.2], [9.224, 4.272, 9.804], [1.793, 10.218, 7.477], [6.206, 7.654, 4.742], [2.785, 11.713, 11.709], [9.871, 8.464, 4.063], [11.625, 6.594, 2.774], [0.754, 1.597, 4.13], [2.183, 5.636, 3.278], [11.446, 6.844, 5.833], [7.179, 4.154, 6.394], [4.67, 5.591, 5.826], [7.682, 5.984, 0.867], [5.328, 7.45, 0.469], [11.471, 9.936, 2.154], [8.743, 11.676, 6.962], [1.949, 11.328, 4.827], [9.393, 0.419, 4.19], [0.123, 5.083, 7.831], [8.108, 1.076, 10.922], [6.064, 4.914, 10.108], [4.716, 2.042, 11.833], [6.225, 8.0, 9.833], [6.197, 9.784, 7.629], [3.238, 3.981, 10.492], [10.119, 0.204, 0.664], [8.765, 8.179, 8.703], [2.618, 10.712, 2.546], [9.606, 11.604, 9.566], [9.776, 3.734, 0.49], [11.328, 2.486, 10.517], [8.695, 2.111, 6.278], [5.153, 3.234, 2.389], [7.194, 0.971, 1.687], [4.464, 10.054, 4.836], [3.861, 5.7, 8.488], [0.494, 3.732, 2.445], [1.629, 7.861, 1.554], [2.494, 7.997, 10.125], [4.785, 2.249, 5.082]], "Te": [[1.036, 5.798, 6.368], [7.57, 3.239, 4.759], [0.477, 2.411, 8.95], [10.616, 4.262, 11.015], [1.036, 0.221, 11.773], [4.412, 5.599, 10.61], [11.641, 8.97, 0.586], [6.639, 10.029, 9.426], [1.267, 6.66, 9.617], [8.43, 0.943, 9.039], [7.15, 7.742, 0.516], [7.571, 6.789, 9.119], [5.001, 1.661, 3.329], [3.297, 3.15, 0.222], [9.926, 0.675, 5.959], [1.486, 3.478, 4.007], [2.915, 9.433, 3.917], [6.194, 11.831, 0.714], [11.594, 8.495, 4.761], [1.028, 6.069, 1.821], [1.731, 11.907, 6.717], [4.27, 4.349, 7.165]], "Ti": [[6.794, 6.073, 5.672], [9.294, 11.486, 11.522], [1.771, 0.29, 3.15], [5.977, 9.155, 3.662]]}}, "structure_relaxed_by_dft": {"cubic_cell_side_angstrom": 12.197, "positions_angstrom": {"Ba": [[4.654, 5.933, 2.879], [9.325, 6.137, 3.165], [10.572, 2.001, 2.398], [3.472, 9.293, 0.255], [4.011, 8.456, 7.709], [4.162, 0.568, 9.864], [9.043, 10.599, 2.665], [6.202, 12.074, 6.251], [11.697, 10.228, 8.725], [7.058, 3.531, 0.167], [8.561, 9.003, 6.342], [9.879, 4.397, 6.982]], "O": [[0.894, 0.587, 9.145], [6.849, 0.224, 8.95], [7.873, 10.858, 0.131], [5.899, 10.503, 1.948], [4.508, 4.837, 0.405], [11.267, 9.75, 6.143], [7.299, 8.196, 2.498], [8.503, 6.432, 5.795], [6.881, 5.063, 4.034], [11.156, 2.247, 7.961], [0.867, 0.534, 1.558], [0.078, 4.295, 5.301], [0.881, 10.151, 11.931], [11.981, 8.032, 10.028], [2.427, 4.159, 6.935], [2.995, 1.658, 2.907], [6.509, 6.638, 7.635], [5.188, 10.404, 10.384], [10.341, 10.007, 11.475], [4.21, 8.609, 2.983], [3.728, 0.39, 7.271], [7.187, 10.28, 4.5], [1.417, 7.473, 7.756], [1.933, 1.978, 11.369], [9.294, 3.749, 4.259], [9.14, 4.091, 9.961], [1.944, 10.48, 7.445], [6.178, 7.713, 4.899], [2.873, 11.789, 11.872], [9.964, 8.519, 4.101], [11.781, 6.731, 2.612], [0.62, 1.515, 4.138], [2.049, 5.438, 3.3], [11.509, 6.954, 5.799], [7.159, 4.138, 6.372], [4.634, 5.644, 5.957], [7.891, 6.079, 0.812], [5.389, 7.375, 0.577], [11.424, 9.884, 1.978], [8.955, 11.606, 6.929], [2.242, 11.628, 4.887], [9.588, 0.3, 4.211], [12.171, 5.253, 7.882], [8.179, 1.172, 11.14], [6.006, 5.11, 10.325], [4.733, 2.14, 11.889], [6.258, 8.002, 9.956], [6.246, 9.867, 7.816], [3.184, 4.127, 10.615], [10.284, 0.176, 0.657], [8.649, 8.172, 8.788], [2.644, 10.863, 2.604], [9.723, 11.955, 9.647], [9.807, 3.723, 0.519], [11.427, 2.548, 10.69], [8.608, 1.961, 6.232], [5.29, 3.217, 2.44], [7.343, 0.832, 1.839], [4.616, 10.239, 4.876], [3.837, 5.876, 8.66], [0.28, 3.693, 2.574], [1.998, 7.424, 1.318], [2.635, 8.277, 10.02], [5.063, 1.819, 4.877]], "Te": [[0.943, 5.88, 6.445], [7.522, 3.293, 4.705], [0.412, 2.408, 9.08], [10.562, 4.255, 11.119], [1.119, 0.161, 11.885], [4.341, 5.744, 10.858], [11.674, 9.07, 0.348], [6.81, 9.957, 9.586], [1.291, 7.038, 9.635], [8.464, 1.146, 9.264], [7.184, 7.788, 0.63], [7.532, 6.732, 9.211], [4.936, 1.524, 3.067], [3.246, 3.162, 0.134], [9.981, 0.651, 5.993], [1.336, 3.514, 4.09], [3.019, 9.678, 4.032], [6.366, 11.862, 0.758], [11.699, 8.584, 4.751], [0.99, 5.913, 1.74], [1.992, 12.19, 6.746], [4.206, 4.508, 7.383]], "Ti": [[6.794, 6.09, 5.734], [9.432, 11.673, 11.58], [1.732, 0.386, 3.189], [6.048, 9.174, 3.761]]}}, "run_times": ["melt and quench on the learned potential PET-MAD-S 1.6 (with VASP's single points, to correct its pressure), 6 runs (99 to 102 atoms): 8,649 to 14,675 s each on 4 vCPUs (AMD EPYC).", "r²SCAN+rVV10 relaxation in VASP, 6 runs (99 to 102 atoms): 919 to 5,905 s each on 16 vCPUs (AMD EPYC).", "r²SCAN response to a field in VASP, 4 runs (99 to 102 atoms): 1,152 to 5,127 s each on 16 vCPUs (AMD EPYC, Intel Xeon).", "r²SCAN+rVV10 force constants in VASP, 4 runs (99 to 102 atoms): 709 to 1,242 s each on 16 vCPUs (AMD EPYC).", "r²SCAN+rVV10 elastic constants in VASP, 6 runs (99 to 102 atoms): 1,298 to 2,225 s each on 16 vCPUs (AMD EPYC).", "HSE06 levels in VASP, 4 runs (99 to 102 atoms): 266 to 630 s each on 16 vCPUs (AMD EPYC).", "r²SCAN optical spectrum in VASP, 4 runs (99 to 102 atoms): 615 to 1,437 s each on 16 vCPUs (AMD EPYC, Intel Xeon)."]}